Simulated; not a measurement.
{"material": "PbI₂ on MoO₃", "family": "stacked monolayers of unlike semiconductors", "design": {"first": "MoO3", "second": "PbI2"}, "what": "The band offsets of one monolayer on another. The barrier for an electron is the second sheet's conduction edge less the first's, and for a hole the first's valence edge less the second's. Where a sheet's two faces are of different elements, the one named last faces the other sheet. A polar sheet's free structure may be given either way up. No sheet's stability was tested. Structures are Cartesian, in Å.", "method": "The programs are VASP 6.6.1 (our patched build r9) and our DFT code, both without spin polarisation. Each free sheet is relaxed in r²SCAN+rVV10 in VASP, within its structure type, after a rough relaxation in PBEsol. Its band edges against the vacuum are from HSE06 in VASP, plus a shift by spin–orbit coupling. Its r²SCAN edges, which are given for comparison, are also VASP's, without the coupling. For MoO₃, the spin–orbit shift is from r²SCAN in VASP. For PbI₂, the spin–orbit shift is the difference between HSE06's bands with and without the coupling, in our DFT code. That sheet's bands are then interpolated onto a finer k-mesh, with the help of r²SCAN's bands with the coupling, also from our DFT code. A slightly strained common cell gives the spacing, the binding and the dipole that joining makes, which is added to the offsets. The stack is relaxed in r²SCAN+rVV10 in VASP, with no dipole correction, and then in our DFT code, with a dipole correction, to forces of 0.03 eV/Å. Its binding and dipole are from single points in r²SCAN+rVV10 in our DFT code, with a dipole correction and without spin–orbit coupling. The common cell stands for a twisted or incommensurate stack, on which the spacing and binding depend. The sheets' mixing of states and screening of each other are left out, as are excitons, and an alloy is one ordered cell. The check against measurements used only VASP, with spin–orbit shifts from r²SCAN, so the steps in our DFT code are untested against measurement.", "check_against_measurements": {"summary": "No barrier for electrons was scored against a measurement in this family. Five between dichalcogenides of Mo, W or Pt were missed by 0.07 eV on average (Baranowski 2017, Li 2021, Catanzaro 2023, Zhao 2024, Zhang 2025). The one that was found for another sheet, from MoS₂ into BN, is converted from two measurements for holes that disagree (Xing 2020, Huberich 2026), and the calculation is 1.3 eV under their mean. The barrier for holes failed its check, mostly through doubtful measurements that it missed by up to 2.8 eV, as from WSe₂ into SnS₂ (Zribi 2019). It was 0.4 to 0.5 eV too small into BN from three dichalcogenides (Ulstrup 2019, Sushko 2020, Magorrian 2022), and 0.4 too large from MoSe₂ into PbI₂ (Xiao 2020). From WS₂ into GaS it is 0.97 eV, against 0.58 for stoichiometric GaS and 0.92 for a sulphur-poor film (Lu 2021). The least change below is a guess from those misses. No binding energy was checked.", "properties": {"barrier for electrons": {"bar": "unchecked", "least_change_taken_as_resolved": "0.6 eV"}}, "failed": {"barrier for holes": "an error in a change of 1.12 eV, against a bar of 0.35 and 1.07 for predicting no change, mostly through three doubtful measurements among nine"}}, "caution": "Some of these results are doubtful; see the notes after them.", "first": {"name": "MoO3", "formula": "MoO3", "structure_type": "a double layer of distorted octahedra, as in α-MoO₃", "edges_against_the_facing_vacuum_eV": {"r2SCAN": {"valence": -8.872, "conduction": -6.752}, "HSE06": {"valence": -9.577, "conduction": -6.537}, "HSE06_with_spin_orbit_shift": {"valence": -9.576, "conduction": -6.539}}, "edges_in_this_cell's_zone": ["1.18 Å⁻¹ from Γ", "Γ"], "gap_eV": 3.037, "least_direct_gap_eV": 4.009, "vacuum_rise_from_far_to_facing_side_eV": 0.0, "before_relaxing": {"symbols": ["Mo", "O", "Mo", "O", "O", "O", "O", "O"], "cell": [[3.697, 0.0, 0.0], [0.0, 3.962, 0.0], [0.0, 0.0, 20.131664]], "positions": [[2.77275, 0.33677, 8.661814], [0.92425, 0.007528, 9.180178], [0.92425, 3.62523, 11.46985], [2.77275, 2.064598, 8.844766], [2.77275, 3.954472, 10.951486], [2.77275, 0.137878, 7.0], [0.92425, 1.897402, 11.286898], [0.92425, 3.824122, 13.131664]]}, "relaxed": {"symbols": ["Mo", "O", "Mo", "O", "O", "O", "O", "O"], "cell": [[3.667456, 0.0, 0.0], [0.0, 3.869042, 0.0], [0.0, 0.0, 20.28206]], "positions": [[2.750592, 0.274775, 8.664203], [0.916864, -0.008938, 9.208297], [0.916864, 3.594267, 11.617857], [2.750592, 2.016158, 8.907347], [2.750592, 3.877981, 11.073763], [2.750592, 0.137894, 7.0], [0.916864, 1.852884, 11.374713], [0.916864, 3.731148, 13.28206]]}}, "second": {"name": "PbI2", "formula": "PbI2", "structure_type": "octahedra, like CdI₂", "edges_against_the_facing_vacuum_eV": {"r2SCAN": {"valence": -6.648, "conduction": -3.652}, "HSE06": {"valence": -6.923, "conduction": -3.611}, "HSE06_with_spin_orbit_shift": {"valence": -6.747, "conduction": -4.297}}, "edges_in_this_cell's_zone": ["0.29 Å⁻¹ from Γ", "Γ"], "gap_eV": 2.45, "least_direct_gap_eV": 2.702, "vacuum_rise_from_far_to_facing_side_eV": 0.0, "before_relaxing": {"symbols": ["I", "Pb", "I"], "cell": [[4.4902, 0.0, 0.0], [-2.2451, 3.888627, 0.0], [0.0, 0.0, 17.543427]], "positions": [[0.0, 2.592418, 7.0], [0.0, 0.0, 8.771713], [2.2451, 1.296209, 10.543427]]}, "relaxed": {"symbols": ["I", "Pb", "I"], "cell": [[4.564774, 0.0, 0.0], [-2.282387, 3.95321, 0.0], [0.0, 0.0, 17.767776]], "positions": [[-0.0, 2.635473, 7.0], [-0.0, 0.0, 8.883888], [2.282387, 1.317737, 10.767776]]}}, "alignment": "type II, with electrons in MoO₃ and holes in PbI₂, 0.57 eV apart", "barriers_from_first_into_second_eV": {"electron": 1.883, "hole": -2.471}, "stack": {"principal_strains": [[0.0215, -0.0119], [0.0124, -0.0202]], "spacing_A": 3.04, "rigid_binding_meV_per_A2": 7.63, "rise_of_second_sheet_by_the_dipole_eV": -0.358, "before_relaxing": {"symbols": ["Mo", "O", "Mo", "O", "O", "O", "O", "O", "Mo", "O", "Mo", "O", "O", "O", "O", "O", "Mo", "O", "Mo", "O", "O", "O", "O", "O", "Mo", "O", "Mo", "O", "O", "O", "O", "O", "Mo", "O", "Mo", "O", "O", "O", "O", "O", "Mo", "O", "Mo", "O", "O", "O", "O", "O", "Mo", "O", "Mo", "O", "O", "O", "O", "O", "Mo", "O", "Mo", "O", "O", "O", "O", "O", "Mo", "O", "Mo", "O", "O", "O", "O", "O", "Mo", "O", "Mo", "O", "O", "O", "O", "O", "Mo", "O", "Mo", "O", "O", "O", "O", "O", "Mo", "O", "Mo", "O", "O", "O", "O", "O", "Mo", "O", "Mo", "O", "O", "O", "O", "O", "Mo", "O", "Mo", "O", "O", "O", "O", "O", "Mo", "O", "Mo", "O", "O", "O", "O", "O", "I", "Pb", "I", "I", "Pb", "I", "I", "Pb", "I", "I", "Pb", "I", "I", "Pb", "I", "I", "Pb", "I", "I", "Pb", "I", "I", "Pb", "I", "I", "Pb", "I", "I", "Pb", "I", "I", "Pb", "I", "I", "Pb", "I"], "cell": [[15.49547, 0.0, 0.0], [7.70231, 13.862841, 0.0], [0.0, 0.0, 27.235836]], "positions": [[15.771741, 11.520876, 8.664203], [17.655923, 11.329861, 9.208297], [16.705151, 7.887102, 11.617857], [15.312245, 9.857035, 8.907347], [14.820969, 8.078117, 11.073763], [15.80786, 11.651662, 7.0], [17.164647, 9.550943, 11.374713], [16.669032, 7.756317, 13.28206], [14.750823, 7.824118, 8.664203], [16.635005, 7.633103, 9.208297], [15.684233, 4.190345, 11.617857], [14.291327, 6.160277, 8.907347], [13.800051, 4.381359, 11.073763], [14.786942, 7.954904, 7.0], [16.143729, 5.854186, 11.374713], [15.648114, 4.059559, 13.28206], [13.729905, 4.12736, 8.664203], [15.614087, 3.936345, 9.208297], [14.663315, 0.493587, 11.617857], [13.270409, 2.463519, 8.907347], [12.779132, 0.684601, 11.073763], [13.766023, 4.258146, 7.0], [15.122811, 2.157428, 11.374713], [14.627196, 0.362801, 13.28206], [12.153103, 12.445065, 8.664203], [14.037285, 12.25405, 9.208297], [13.086513, 8.811292, 11.617857], [11.693607, 10.781224, 8.907347], [11.202331, 9.002306, 11.073763], [12.189222, 12.575851, 7.0], [13.546009, 10.475133, 11.374713], [13.050394, 8.680506, 13.28206], [11.132185, 8.748307, 8.664203], [13.016367, 8.557292, 9.208297], [12.065595, 5.114534, 11.617857], [10.672689, 7.084466, 8.907347], [10.181413, 5.305548, 11.073763], [11.168304, 8.879093, 7.0], [12.525091, 6.778375, 11.374713], [12.029476, 4.983748, 13.28206], [10.111267, 5.05155, 8.664203], [11.995449, 4.860535, 9.208297], [11.044677, 1.417776, 11.617857], [9.651771, 3.387709, 8.907347], [9.160495, 1.608791, 11.073763], [10.147386, 5.182336, 7.0], [11.504173, 3.081617, 11.374713], [11.008558, 1.286991, 13.28206], [9.090349, 1.354792, 8.664203], [10.974531, 1.163777, 9.208297], [17.726069, 11.58386, 11.617857], [16.333163, 13.553792, 8.907347], [15.841887, 11.774874, 11.073763], [9.126467, 1.485578, 7.0], [18.185565, 13.247701, 11.374713], [17.68995, 11.453074, 13.28206], [8.534465, 13.369255, 8.664203], [10.418647, 13.178239, 9.208297], [9.467875, 9.735481, 11.617857], [8.074969, 11.705413, 8.907347], [7.583693, 9.926495, 11.073763], [8.570584, 13.50004, 7.0], [9.927371, 11.399322, 11.374713], [9.431757, 9.604695, 13.28206], [7.513547, 9.672497, 8.664203], [9.397729, 9.481482, 9.208297], [8.446957, 6.038724, 11.617857], [7.054051, 8.008656, 8.907347], [6.562775, 6.229738, 11.073763], [7.549666, 9.803283, 7.0], [8.906453, 7.702565, 11.374713], [8.410838, 5.907938, 13.28206], [6.492629, 5.975739, 8.664203], [8.376811, 5.784724, 9.208297], [7.426039, 2.341966, 11.617857], [6.033133, 4.311898, 8.907347], [5.541857, 2.53298, 11.073763], [6.528748, 6.106525, 7.0], [7.885535, 4.005807, 11.374713], [7.38992, 2.21118, 13.28206], [5.471711, 2.278981, 8.664203], [7.355893, 2.087966, 9.208297], [14.107431, 12.50805, 11.617857], [5.012215, 0.61514, 8.907347], [12.223249, 12.699064, 11.073763], [5.50783, 2.409767, 7.0], [6.864617, 0.309049, 11.374713], [14.071313, 12.377264, 13.28206], [19.390379, 10.596686, 8.664203], [21.274561, 10.405671, 9.208297], [4.828319, 6.962913, 11.617857], [18.930883, 8.932845, 8.907347], [18.439607, 7.153927, 11.073763], [19.426498, 10.727472, 7.0], [5.287815, 8.626754, 11.374713], [4.792201, 6.832127, 13.28206], [18.369461, 6.899929, 8.664203], [4.758173, 6.708913, 9.208297], [3.807401, 3.266155, 11.617857], [17.909965, 5.236087, 8.907347], [1.923219, 3.457169, 11.073763], [18.405579, 7.030714, 7.0], [4.266897, 4.929996, 11.374713], [3.771282, 3.135369, 13.28206], [1.853073, 3.203171, 8.664203], [3.737255, 3.012156, 9.208297], [10.488793, 13.432239, 11.617857], [1.393577, 1.53933, 8.907347], [8.604611, 13.623253, 11.073763], [1.889192, 3.333957, 7.0], [3.245979, 1.233239, 11.374713], [10.452675, 13.301453, 13.28206], [12.708987, 0.430603, 8.664203], [14.593169, 0.239587, 9.208297], [21.344707, 10.659671, 11.617857], [19.951801, 12.629603, 8.907347], [19.460525, 10.850685, 11.073763], [12.745105, 0.561388, 7.0], [21.804203, 12.323512, 11.374713], [21.308588, 10.528885, 13.28206], [18.357765, 9.411895, 20.235836], [19.641483, 11.722368, 18.351948], [17.058905, 11.722368, 16.46806], [14.491468, 7.101421, 20.235836], [15.775187, 9.411894, 18.351948], [13.192608, 9.411894, 16.46806], [14.50661, 2.480474, 20.235836], [15.790328, 4.790947, 18.351948], [13.20775, 4.790947, 16.46806], [10.61003, 9.411895, 20.235836], [11.893749, 11.722368, 18.351948], [9.31117, 11.722368, 16.46806], [10.625172, 4.790947, 20.235836], [11.90889, 7.101421, 18.351948], [9.326312, 7.10142, 16.46806], [10.640313, 0.17, 20.235836], [11.924031, 2.480474, 18.351948], [9.341453, 2.480473, 16.46806], [6.743734, 7.101421, 20.235836], [8.027452, 9.411894, 18.351948], [5.444873, 9.411894, 16.46806], [6.758875, 2.480474, 20.235836], [8.042593, 4.790947, 18.351948], [5.460015, 4.790947, 16.46806], [14.476327, 11.722368, 20.235836], [8.057735, 0.17, 18.351948], [5.475156, 0.17, 16.46806], [2.877437, 4.790947, 20.235836], [4.161155, 7.101421, 18.351948], [17.074046, 7.10142, 16.46806], [2.892578, 0.17, 20.235836], [4.176297, 2.480474, 18.351948], [1.593718, 2.480473, 16.46806], [6.728592, 11.722368, 20.235836], [0.31, 0.17, 18.351948], [13.222891, 0.17, 16.46806]]}, "relaxed": {"symbols": ["Mo", "O", "Mo", "O", "O", "O", "O", "O", "Mo", "O", "Mo", "O", "O", "O", "O", "O", "Mo", "O", "Mo", "O", "O", "O", "O", "O", "Mo", "O", "Mo", "O", "O", "O", "O", "O", "Mo", "O", "Mo", "O", "O", "O", "O", "O", "Mo", "O", "Mo", "O", "O", "O", "O", "O", "Mo", "O", "Mo", "O", "O", "O", "O", "O", "Mo", "O", "Mo", "O", "O", "O", "O", "O", "Mo", "O", "Mo", "O", "O", "O", "O", "O", "Mo", "O", "Mo", "O", "O", "O", "O", "O", "Mo", "O", "Mo", "O", "O", "O", "O", "O", "Mo", "O", "Mo", "O", "O", "O", "O", "O", "Mo", "O", "Mo", "O", "O", "O", "O", "O", "Mo", "O", "Mo", "O", "O", "O", "O", "O", "Mo", "O", "Mo", "O", "O", "O", "O", "O", "I", "Pb", "I", "I", "Pb", "I", "I", "Pb", "I", "I", "Pb", "I", "I", "Pb", "I", "I", "Pb", "I", "I", "Pb", "I", "I", "Pb", "I", "I", "Pb", "I", "I", "Pb", "I", "I", "Pb", "I", "I", "Pb", "I"], "cell": [[15.49547, 0.0, 0.0], [7.70231, 13.862841, 0.0], [0.0, 0.0, 27.217491]], "positions": [[15.793916, 11.548281, 8.712068], [17.668942, 11.323138, 9.206588], [16.697234, 7.865934, 11.574022], [15.330276, 9.865449, 8.940806], [14.834618, 8.082724, 11.048948], [15.815855, 11.699609, 7.054521], [17.173528, 9.53823, 11.29522], [16.630024, 7.789726, 13.236791], [14.774104, 7.843761, 8.69049], [16.645081, 7.618545, 9.190745], [15.675063, 4.171092, 11.625069], [14.305943, 6.165266, 8.94549], [13.810852, 4.39111, 11.111165], [14.800588, 7.970514, 7.030543], [16.149267, 5.848014, 11.354835], [15.625973, 4.075697, 13.288864], [13.757412, 4.145023, 8.720326], [15.624884, 3.928139, 9.238163], [14.677492, 0.463767, 11.614373], [13.292025, 2.469957, 8.996677], [12.801693, 0.691775, 11.12072], [13.795448, 4.242591, 7.059139], [15.133525, 2.150973, 11.385365], [14.67988, 0.310733, 13.274376], [12.180284, 12.466844, 8.727315], [14.048445, 12.24418, 9.24134], [13.084389, 8.76612, 11.573296], [11.712551, 10.787136, 8.971932], [11.213497, 9.004546, 11.087646], [12.218671, 12.596526, 7.068382], [13.55115, 10.453235, 11.364807], [13.064915, 8.584913, 13.229642], [11.151023, 8.771098, 8.70338], [13.022853, 8.547842, 9.20322], [12.048626, 5.08694, 11.594624], [10.687007, 7.090409, 8.948044], [10.185475, 5.309379, 11.079699], [11.175227, 8.908141, 7.044609], [12.525602, 6.757568, 11.305694], [11.971977, 5.010914, 13.257887], [10.129624, 5.068587, 8.71468], [12.000246, 4.841843, 9.214309], [11.048993, 1.383206, 11.62996], [9.662781, 3.391486, 8.980002], [9.176462, 1.612993, 11.133967], [10.152841, 5.183645, 7.053872], [11.509862, 3.067215, 11.37986], [11.028109, 1.252936, 13.2922], [9.115227, 1.375347, 8.736857], [10.985587, 1.154915, 9.245961], [17.741258, 11.543693, 11.579147], [16.35198, 13.559959, 8.994089], [15.863926, 11.775536, 11.098805], [9.146701, 1.491776, 7.076803], [18.196854, 13.233408, 11.368802], [17.753288, 11.365463, 13.235745], [8.564933, 13.392508, 8.727185], [10.433641, 13.165479, 9.238117], [9.469749, 9.700472, 11.612814], [8.096772, 11.711139, 8.962236], [7.602899, 9.932001, 11.097171], [8.605115, 13.53145, 7.068609], [9.935134, 11.384544, 11.381194], [9.441074, 9.563006, 13.274197], [7.543316, 9.691767, 8.703188], [9.408093, 9.472544, 9.225669], [8.434469, 6.001853, 11.604696], [7.07479, 8.014138, 8.960542], [6.569083, 6.23931, 11.107385], [7.588773, 9.809907, 7.043561], [8.908226, 7.683904, 11.372075], [8.40065, 5.850927, 13.264744], [6.512692, 5.995075, 8.717458], [8.380722, 5.774609, 9.226971], [7.419979, 2.308562, 11.629766], [6.049971, 4.317527, 8.98277], [5.552583, 2.537894, 11.11632], [6.542281, 6.109248, 7.057066], [7.885199, 3.98572, 11.357492], [7.363077, 2.208622, 13.293334], [5.49435, 2.29846, 8.740055], [7.363634, 2.071146, 9.246883], [14.117978, 12.463703, 11.624224], [5.027962, 0.619416, 8.993036], [12.243963, 12.700555, 11.125611], [5.525603, 2.421022, 7.079992], [6.871482, 0.288802, 11.396552], [14.10724, 12.309661, 13.284511], [19.419817, 10.619748, 8.69631], [5.795292, 10.394666, 9.200735], [4.819135, 6.943853, 11.61462], [18.951347, 8.938893, 8.934636], [18.452816, 7.164705, 11.092599], [19.454353, 10.76016, 7.037634], [5.295334, 8.620401, 11.350969], [4.77231, 6.848029, 13.278312], [18.398554, 6.91668, 8.701567], [4.767697, 6.700751, 9.225204], [3.804351, 3.238908, 11.633114], [17.93207, 5.241888, 8.978786], [17.431597, 3.470339, 11.130643], [18.441727, 7.015116, 7.040581], [4.272228, 4.921502, 11.391324], [3.781524, 3.101061, 13.294826], [1.87924, 3.225287, 8.735149], [3.747231, 3.00511, 9.249365], [10.498841, 13.403231, 11.625869], [1.41638, 1.546988, 8.99365], [8.629051, 13.628155, 11.102022], [1.91423, 3.341554, 7.075018], [3.252566, 1.222112, 11.369865], [10.464632, 13.294231, 13.289142], [12.736113, 0.457842, 8.729688], [14.608836, 0.234088, 9.233822], [21.352804, 10.637957, 11.58788], [19.974754, 12.639101, 8.964565], [19.48684, 10.855812, 11.057759], [12.766191, 0.597922, 7.071247], [21.8167, 12.316736, 11.32918], [21.309952, 10.542434, 13.250789], [18.400741, 9.39667, 20.199377], [19.57917, 11.710392, 18.251387], [16.934494, 11.66635, 16.409861], [14.476332, 7.042225, 20.194325], [15.732054, 9.418462, 18.37664], [13.198011, 9.438041, 16.404702], [14.469936, 2.400183, 20.078509], [15.762518, 4.760798, 18.276878], [13.199478, 4.82609, 16.363709], [10.617919, 9.484638, 20.064077], [11.839354, 11.779467, 18.128506], [9.208155, 11.713657, 16.229137], [10.59324, 4.77477, 20.057479], [11.894236, 7.120282, 18.245412], [9.343561, 7.177179, 16.286096], [10.574504, 0.201349, 20.061977], [11.871276, 2.480008, 18.162397], [9.29605, 2.51977, 16.227243], [6.825835, 7.093387, 20.084834], [8.001104, 9.431857, 18.172006], [5.320422, 9.37279, 16.374785], [6.728208, 2.540794, 19.987171], [8.02167, 4.828618, 18.097083], [5.386621, 4.870939, 16.23845], [14.407998, 11.842693, 20.086363], [7.988892, 0.2173, 18.125805], [5.386431, 0.211356, 16.189631], [2.914297, 4.7099, 20.126006], [4.143352, 7.080542, 18.285924], [16.997151, 7.116696, 16.47412], [2.856642, 0.232817, 19.987047], [4.127078, 2.514126, 18.068829], [1.47024, 2.521906, 16.234971], [6.751885, 11.753797, 20.061852], [0.243144, 0.174409, 18.093473], [13.052492, 0.120756, 16.288354]]}}, "notes_on_the_results": {"warnings": ["Whatever its alignment is said to be, the junction has next to no gap, by HSE06's or r²SCAN's edges or at the k-points of the strained stack. Electrons can then cross between the sheets, which the stack's coarse k-mesh counts badly, so the dipole, the barriers and the type of alignment are unreliable.", "MoO₃ isn't polar when free, but distorts in the stack. By our DFT code's single point on that sheet alone, the vacuum level then rises by 0.03 eV across it (1% of the smaller gap), from the first sheet's side to the second's. The dipole and the barriers leave that step out."]}, "run_times": ["HSE06 bands of a free sheet in our DFT code, on 12×12 k-points (3 atoms): 80 s on 16 vCPUs (Intel Xeon).", "HSE06 bands of a free sheet with spin–orbit coupling in our DFT code, on 12×12 k-points (3 atoms): 552 s on 16 vCPUs (Intel Xeon).", "r²SCAN bands of a free sheet with spin–orbit coupling in our DFT code, on 24×24 k-points (3 atoms): 36 s on 16 vCPUs (Intel Xeon).", "relaxation in r²SCAN+rVV10, in our DFT code (156 atoms): 237 s on 32 vCPUs (Intel Xeon).", "single point in r²SCAN+rVV10, in our DFT code (156 atoms): 91 s on 32 vCPUs (AMD EPYC).", "single point in r²SCAN+rVV10, in our DFT code, 2 runs (36 to 120 atoms): 77 to 179 s each on 16 vCPUs (AMD EPYC, Intel Xeon)."]}